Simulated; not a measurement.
{"formula": "Ba5Ca4", "space_group": "I4/mmm", "property": "relaxed structure and formation energy", "method": {"name": "r²SCAN", "program": "dft", "known_error": "On alloys and other crystals with few anions or none in our tests, it missed measured formation enthalpies by 0.05 eV per atom and volumes by 1.5% on average. Its competing phases and elements may have used any of our builds. Put on one zero, their energies agreed within 0.13 meV per atom in nine of ten, but about one magnetic run in fifty ended in another state."}, "notes": ["The hull is built from a list of measured and predicted phases of these elements, in the same method. Most of those were relaxed by a learned potential and then loosely by DFT, which in a few left the potential's cell as it was.", "The states at the Fermi level are averaged over about 0.1 eV.", "A label such as Ba1 counts that element's sites, in the structure's order.", "The formation energy is relative to bcc Ba and fcc Ca."], "caution": "Some of these results are doubtful; see the notes after them.", "structure": {"cell": {"a": 13.184, "c": 5.769}, "sites": [["Ba", "2a", 0, 0, 0], ["Ba", "8h", 0.3312, 0.3312, 0], ["Ca", "8i", 0.3483, 0, 0]], "relaxed_in": "r²SCAN", "before_relaxation": {"source": "a calculated one from the Alexandria database", "space_group": "I4/mmm", "cell": {"a": 12.456, "c": 6.227}, "sites": [["Ba", "2a", 0, 0, 0], ["Ba", "8h", 0.329, 0.329, 0], ["Ca", "8i", 0.3461, 0, 0]]}}, "values": {"formation_energy_eV_per_atom": 0.027, "energy_above_hull_meV_per_atom": 27, "cohesive_energy_eV_per_atom": 2.03, "band_gap_eV": 0.0, "states_at_fermi_level_per_eV_per_atom": 1.1, "unenhanced_sommerfeld_coefficient_mJ_per_K2_per_mol_of_atoms": 2.59, "density_g_per_cm3": 2.8, "volume_Å3_per_atom": 55.71, "magnetic_order": "antiferromagnetic", "kind_of_order_is_decided_in_this_method": true, "net_moment_μB_per_formula_unit": 0.0, "dimensions_of_bonding": 3, "is_polar": false, "nearest_neighbours_Å": {"Ca–Ca": 4.0, "Ba–Ba": 4.18}, "neighbours": {"Ba1": "8 Ba at 4.27 Å and 4 Ca at 4.59 Å [cuboctahedron]", "Ba2": "6 Ba (2 at 4.18, 2 at 4.27 and 2 at 4.45 Å) and 6 Ca (4 at 4.34 and 2 at 4.37 Å) [cuboctahedron]", "Ca": "5 Ca (1 at 4.00 and 4 at 4.04 Å) and 7 Ba (4 at 4.34, 2 at 4.37 and 1 at 4.59 Å) [cuboctahedron]"}, "lowest_mixture_of_other_formulas": [{"formula": "Ba", "share_of_atoms": 0.556}, {"formula": "Ca", "share_of_atoms": 0.444}], "energy_above_that_mixture_meV_per_atom": 27}, "notes_on_the_results": {"notes": ["DFT reaches this structure both by itself and after a learned potential has taken the relaxation's first steps. No distortion of lower symmetry was looked for, except any that an order of spins or orbitals brings, so the crystal may be unstable against one.", "Another structure of this formula, one from Alexandria in space group I4/mmm too but with its atoms arranged differently, lies 7 meV per atom below the crystal. That structure has a formation energy of 0.020 eV per atom and 55.3 Å³ per atom, and is listed with 9 atoms in its primitive cell. On its own mesh of k-points, that structure's gap is zero in r²SCAN.", "DFT often gives a metal weak moments that the real one lacks, so this one's may not be real.", "In its magnetic order, a distortion strains the crystal by up to 0.3% and shifts atoms by up to 0.01 Å, which is averaged out in the structure that is given."]}, "run_times": {"relaxation_and_ground_state": ["The learned potential PET-MAD, first guess at the structure, which DFT may not use (9 atoms): 13 s on 4 vCPUs (AMD EPYC).", "r²SCAN single point, 6 runs (9 atoms): from 14 s (81 k-points, light settings) to 1.8 min (96 k-points, spin-polarised, light settings) on 4 vCPUs, summing to 4.7 min.", "r²SCAN single point, 4 runs (18 atoms, 48 k-points, spin-polarised, light settings): 14 to 66 s each on 16 vCPUs, summing to 3.0 min.", "r²SCAN relaxation, 5 runs (spin-polarised): from 19 s (9 atoms, 180 k-points, 2 steps) to 2.0 min (18 atoms, 100 k-points, 2 steps) on 16 vCPUs (AMD EPYC), summing to 5.0 min.", "r²SCAN single point with band energies (18 atoms, 100 k-points, bands at 92 k-points, spin-polarised): 2.4 min on 16 vCPUs (AMD EPYC).", "Together these used 3.1 vCPU-hours."]}}